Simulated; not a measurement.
{"material": "amorphous SiO₂/largely crystalline HfO₂ with an oxide layer of Tc, at 10.9×10¹⁴ cations/cm²", "family": "thinner and thicker dipole layers between amorphous silica and largely crystalline hafnia", "design": {"dopant": "Tc", "codopant": null, "share": 50, "cations": 12}, "added_cations_1e14_per_cm2": {"Tc": 10.88}, "method": "Learned potentials made this structure. NEP89 quenched the two films, and PET-MAD relaxed them, and then, with every mass set to 25 u, melted the middle of the stack at 5000 K, held it at 3200 K for 4.5 ps, cooled it to 1400 K in 9 ps and then to 100 K, and relaxed it. r²SCAN at 500 eV (PAW, Γ point, dipole correction) then relaxed it for up to 12 steps, towards 0.12 eV/Å. Atoms tagged 0 stayed where the potentials put them, and those tagged 2 moved as one body. The undoped stacks' and crystalline oxides' values were calculated beforehand in the DFT code, with the same PAW files. A threshold shift is the vacuum step of a blank, which is the same stack with a layer of HfO₂, less this stack's. In trials with Tc alone, at eight cations a cell, no chain of bonds joined the silica to the hafnia in 8 of 11 cells. The shift of such a cell is that of two separate faces with the oxide between them, and not of a bonded gate stack. The blank's layer has as many cations as this one. What HSE06 adds to the blank is taken from a blank with eight. No cell was tested for whether bonds still join the silica to the hafnia.", "check_against_measurements": "At this dose the method failed its check. With La, Al and Y, mean shifts from the blank were 0.37 V off, where predicting no shift gives 0.29, though the three came out in the measured order. From the stack with no layer, which wasn't the check's zero, they were 0.20 V off. The measured values were interpolated or scaled from other doses, and the other elements and quantities are unchecked at this one. No measured shift was compared for Tc.", "limits": "There is no silicon channel, gate metal or fixed charge, and the layer was put at the interface by hand. The potentials have no explicit long-range electrostatics. PET-MAD's energies favour large dipoles more than r²SCAN's do, so it probably exaggerates differences between layers. The slab's free faces can set its gap. The melt's height is fixed by an assumed volume for each oxide, which the added thickness mostly repeats.", "note": "This is one small glass. Its step scatters from glass to glass by 0.6 to 1.2 V, depending on the layer, so only the mean of many is a prediction. A state's shares are as the DFT code divides it among the atoms, and another division would give other shares.", "zero_of_the_shifts": "The blank only adds HfO₂ to HfO₂, which should shift nothing, yet its vacuum step lies 0.41 ± 0.05 V from that of the stack with no layer, for an unknown cause. So the zero of these shifts is unsure by about that much, and those from the blank were mostly more negative than the measured ones.", "r2SCAN": {"vacuum_step_hafnia_less_silica_eV": -2.032, "slab_gap_eV": 0.38, "highest_filled_state_shares": {"O": 0.95, "Si": 0.0, "Hf": 0.05, "Tc": 0.0}, "lowest_empty_state_shares": {"O": 0.5, "Si": 0.0, "Hf": 0.02, "Tc": 0.48}, "threshold_shift_V": 0.193, "largest_force_left_eV_per_angstrom": 0.381, "dopants": {"Tc": {"effective_coordination_number": 3.99, "oxygen_bond_angstrom": 1.729, "share_of_its_oxygens_on_Si": 0.0, "share_of_its_oxygens_on_Hf": 0.45}}, "Si_O_Si_bridges": 48, "oxygens_on_one_Si": 0, "O_O_bonds": 0}, "structure_from_the_learned_potentials": {"cell_angstrom": [10.5, 10.5, 35.0], "elements": "O O O O O Si Si O O O O O O O Si O O Si O O O Si Si Si Si O O Si O O O Si O Si O O O O O O O Si O O O Si O Si O O Si Si O O Si O Si O O Si Si O O O Si O Si O O Si O Si O O O O Hf Hf O Hf Hf O O O O O O O O Hf O O Hf Hf O Hf O Hf Hf O O O Hf O Hf Hf O Hf O Hf O O O O Hf O Hf Hf O Hf O Hf O Hf O O O O O O O O O O O O O O O Hf Hf Hf O O O Tc O Tc O O O Tc O Tc O O O O O Tc O O Tc O O Tc O O O O O Tc O O O O O O O O Tc O O O O O Tc O O O Tc O O Tc O O O O", "tags": "000100001100000111100001011101001111100100100110101111101101001110011110211212212211111222212122211111211222112122121222111211122212112221212112111111111111111111111111111111111111111111111111111111", "positions_angstrom": [[8.595, 2.858, 5.03], [7.49, 2.323, 7.34], [4.572, 2.184, 7.625], [4.38, 6.365, 11.889], [8.938, 7.068, 8.281], [7.246, 3.088, 5.931], [4.482, 1.883, 6.035], [7.182, 4.684, 6.214], [7.83, 3.019, 11.531], [4.923, 0.036, 9.144], [0.291, 10.341, 7.695], [3.583, 8.041, 5.578], [9.866, 8.601, 5.988], [5.073, 6.066, 6.142], [10.054, 2.414, 5.632], [9.988, 4.628, 11.365], [1.887, 5.569, 11.868], [4.881, 1.654, 9.099], [3.732, 2.138, 10.128], [5.875, 2.416, 5.351], [7.478, 7.368, 6.18], [3.532, 6.531, 6.182], [8.811, 2.454, 8.262], [4.516, 7.967, 11.636], [6.568, 6.095, 6.717], [8.801, 3.752, 9.182], [2.494, 10.033, 10.196], [3.902, 2.185, 11.754], [2.935, 6.519, 7.703], [3.411, 4.979, 9.796], [10.207, 0.818, 5.294], [3.209, 9.513, 6.166], [3.689, 3.741, 12.15], [10.164, 8.819, 11.491], [0.845, 9.683, 12.208], [2.879, 1.04, 12.336], [9.018, 1.152, 9.183], [2.65, 5.409, 5.368], [6.499, 6.269, 8.338], [6.295, 2.168, 9.688], [4.184, 0.282, 5.79], [2.167, 3.931, 5.91], [0.968, 5.704, 9.403], [8.343, 9.506, 7.807], [10.048, 2.59, 7.242], [7.676, 6.8, 9.34], [5.447, 1.84, 12.149], [9.527, 10.202, 8.704], [7.813, 5.673, 10.506], [0.786, 3.398, 5.206], [3.383, 5.156, 11.429], [2.386, 10.057, 11.829], [9.989, 9.391, 9.99], [4.302, 8.174, 10.014], [0.561, 5.792, 10.991], [2.064, 4.099, 7.544], [3.7, 9.481, 9.262], [3.371, 8.871, 12.371], [1.741, 9.798, 5.57], [8.565, 4.231, 10.701], [8.673, 8.107, 7.012], [3.147, 9.31, 7.768], [0.008, 7.255, 11.35], [5.952, 8.557, 12.14], [7.299, 9.128, 11.431], [3.262, 2.797, 5.505], [2.335, 5.307, 8.615], [7.364, 8.218, 10.067], [7.266, 0.245, 11.214], [6.774, 1.796, 11.205], [8.713, 8.912, 12.228], [0.245, 10.005, 6.104], [3.809, 2.697, 29.903], [4.506, 6.461, 26.062], [10.224, 6.277, 26.267], [1.368, 2.696, 29.964], [3.91, 4.334, 25.493], [2.517, 4.446, 29.538], [9.017, 7.946, 27.949], [3.738, 1.076, 25.69], [10.428, 6.195, 28.439], [9.058, 9.701, 29.9], [8.649, 4.76, 24.614], [2.865, 8.639, 17.658], [10.433, 0.638, 23.413], [10.336, 9.581, 26.322], [1.798, 2.157, 21.22], [9.057, 2.7, 29.902], [6.616, 2.698, 29.957], [2.516, 0.946, 29.537], [6.297, 0.948, 28.139], [2.057, 4.819, 25.654], [7.763, 4.447, 29.531], [0.16, 4.448, 25.398], [1.367, 9.694, 29.962], [10.43, 2.698, 28.433], [9.02, 0.954, 27.946], [6.59, 9.758, 24.894], [10.169, 0.871, 25.492], [9.254, 9.26, 21.006], [4.344, 8.74, 20.935], [7.42, 2.585, 25.723], [2.516, 7.944, 29.539], [6.538, 2.022, 18.684], [9.807, 8.063, 19.585], [5.178, 6.198, 28.429], [6.292, 4.448, 28.14], [7.764, 7.947, 29.531], [4.655, 8.561, 24.088], [3.894, 4.915, 18.858], [3.769, 0.948, 27.952], [0.529, 5.822, 23.57], [6.616, 6.198, 29.955], [3.81, 9.7, 29.909], [1.678, 1.861, 23.323], [3.768, 7.952, 27.952], [9.289, 7.934, 25.74], [7.766, 0.948, 29.529], [1.045, 0.947, 28.148], [10.432, 9.695, 28.433], [5.025, 0.568, 24.249], [8.99, 9.83, 22.829], [3.032, 0.443, 22.297], [5.179, 2.698, 28.43], [1.839, 4.721, 21.632], [5.797, 4.44, 24.448], [10.314, 2.69, 26.333], [1.043, 4.448, 28.152], [1.369, 6.195, 29.97], [3.812, 6.198, 29.906], [7.356, 8.064, 25.507], [6.617, 9.698, 29.957], [5.009, 1.18, 21.164], [5.033, 2.015, 16.279], [9.014, 4.454, 27.947], [3.765, 4.452, 27.949], [9.058, 6.197, 29.911], [4.74, 2.683, 26.365], [1.045, 7.942, 28.151], [4.85, 9.94, 22.384], [5.178, 9.699, 28.434], [2.95, 8.082, 19.696], [7.517, 5.509, 22.134], [6.294, 7.949, 28.14], [2.706, 9.332, 26.07], [5.773, 7.23, 16.859], [7.618, 8.186, 14.95], [2.149, 6.356, 23.319], [2.866, 4.362, 17.255], [2.366, 7.398, 24.696], [5.132, 9.678, 26.36], [7.343, 3.627, 24.407], [7.878, 4.415, 19.654], [7.632, 9.823, 15.374], [8.338, 0.185, 24.84], [7.695, 7.169, 19.902], [2.241, 7.381, 21.955], [0.858, 3.838, 19.155], [0.366, 3.343, 16.234], [7.111, 5.643, 20.504], [10.196, 6.191, 20.302], [5.97, 8.95, 16.705], [1.818, 4.074, 15.792], [1.45, 8.732, 15.242], [9.615, 8.318, 23.808], [0.455, 4.592, 20.603], [3.773, 3.062, 19.804], [1.134, 8.738, 19.812], [7.554, 3.138, 16.204], [6.877, 9.671, 22.849], [5.102, 6.584, 15.466], [1.278, 8.897, 16.893], [4.692, 6.871, 18.25], [8.68, 9.257, 18.277], [0.122, 7.727, 17.517], [1.75, 0.909, 25.176], [3.028, 0.397, 19.391], [7.535, 2.667, 23.031], [3.559, 5.35, 23.488], [9.821, 3.634, 21.375], [3.902, 8.178, 25.752], [2.586, 6.176, 19.543], [6.777, 0.15, 14.194], [7.338, 0.513, 16.946], [5.372, 5.403, 20.344], [0.449, 3.233, 23.852], [6.213, 2.824, 17.159], [9.251, 10.239, 15.217], [7.267, 6.522, 17.149], [3.275, 2.688, 24.349], [3.352, 1.523, 20.591], [8.916, 1.23, 19.438], [5.534, 4.383, 17.642], [7.791, 0.228, 18.711], [1.495, 5.555, 15.052], [0.765, 10.458, 17.216], [2.633, 3.063, 14.721], [6.648, 10.159, 19.802]]}, "structure_after_r2SCAN": {"cell_angstrom": [10.5, 10.5, 35.0], "elements": "O O O O O Si Si O O O O O O O Si O O Si O O O Si Si Si Si O O Si O O O Si O Si O O O O O O O Si O O O Si O Si O O Si Si O O Si O Si O O Si Si O O O Si O Si O O Si O Si O O O O Hf Hf O Hf Hf O O O O O O O O Hf O O Hf Hf O Hf O Hf Hf O O O Hf O Hf Hf O Hf O Hf O O O O Hf O Hf Hf O Hf O Hf O Hf O O O O O O O O O O O O O O O Hf Hf Hf O O O Tc O Tc O O O Tc O Tc O O O O O Tc O O Tc O O Tc O O O O O Tc O O O O O O O O Tc O O O O O Tc O O O Tc O O Tc O O O O", "tags": "000100001100000111100001011101001111100100100110101111101101001110011110211212212211111222212122211111211222112122121222111211122212112221212112111111111111111111111111111111111111111111111111111111", "positions_angstrom": [[8.595, 2.858, 5.03], [7.49, 2.323, 7.34], [4.572, 2.184, 7.625], [4.377, 6.354, 11.899], [8.938, 7.068, 8.281], [7.246, 3.088, 5.931], [4.482, 1.883, 6.035], [7.182, 4.684, 6.214], [7.825, 3.023, 11.532], [4.92, 0.035, 9.164], [0.291, 10.341, 7.695], [3.583, 8.041, 5.578], [9.866, 8.601, 5.988], [5.073, 6.066, 6.142], [10.054, 2.414, 5.632], [9.991, 4.622, 11.365], [1.88, 5.582, 11.873], [4.876, 1.652, 9.097], [3.729, 2.144, 10.127], [5.875, 2.416, 5.351], [7.478, 7.368, 6.18], [3.532, 6.531, 6.182], [8.811, 2.454, 8.262], [4.512, 7.956, 11.63], [6.568, 6.095, 6.717], [8.797, 3.752, 9.184], [2.491, 10.02, 10.198], [3.888, 2.181, 11.748], [2.935, 6.519, 7.703], [3.402, 4.968, 9.806], [10.207, 0.818, 5.294], [3.209, 9.513, 6.166], [3.647, 3.73, 12.175], [10.158, 8.813, 11.485], [0.845, 9.663, 12.214], [2.88, 1.026, 12.336], [9.015, 1.152, 9.185], [2.65, 5.409, 5.368], [6.499, 6.269, 8.338], [6.289, 2.166, 9.692], [4.184, 0.282, 5.79], [2.167, 3.931, 5.91], [0.969, 5.71, 9.404], [8.343, 9.506, 7.807], [10.048, 2.59, 7.242], [7.676, 6.802, 9.334], [5.438, 1.854, 12.148], [9.527, 10.202, 8.704], [7.822, 5.678, 10.504], [0.786, 3.398, 5.206], [3.371, 5.149, 11.433], [2.384, 10.044, 11.824], [9.979, 9.395, 9.997], [4.298, 8.167, 10.015], [0.556, 5.792, 10.985], [2.064, 4.099, 7.544], [3.698, 9.476, 9.259], [3.367, 8.857, 12.371], [1.741, 9.798, 5.57], [8.565, 4.234, 10.698], [8.673, 8.107, 7.012], [3.147, 9.31, 7.768], [-0.012, 7.248, 11.344], [5.95, 8.543, 12.142], [7.293, 9.124, 11.427], [3.262, 2.797, 5.505], [2.335, 5.307, 8.615], [7.365, 8.217, 10.068], [7.255, 0.246, 11.24], [6.767, 1.799, 11.205], [8.707, 8.907, 12.239], [0.245, 10.005, 6.104], [3.893, 2.124, 30.406], [4.624, 5.881, 26.688], [10.266, 5.681, 26.75], [1.452, 2.123, 30.466], [4.01, 3.767, 26.051], [2.601, 3.873, 30.04], [9.101, 7.372, 28.452], [3.863, 0.471, 26.209], [10.512, 5.622, 28.942], [9.142, 9.128, 30.402], [8.707, 3.992, 25.092], [3.031, 8.522, 17.885], [10.716, 0.064, 23.846], [10.474, 9.002, 26.817], [2.161, 2.033, 21.682], [9.141, 2.127, 30.404], [6.7, 2.125, 30.459], [2.6, 0.373, 30.04], [6.381, 0.375, 28.641], [2.139, 4.226, 26.122], [7.847, 3.874, 30.033], [0.221, 3.858, 25.887], [1.451, 9.121, 30.465], [10.514, 2.124, 28.936], [9.104, 0.381, 28.448], [6.806, 9.392, 25.399], [10.424, 0.286, 25.962], [9.518, 8.857, 21.454], [4.522, 8.486, 21.38], [7.316, 1.798, 26.084], [2.6, 7.372, 30.042], [6.594, 1.59, 18.52], [10.117, 7.781, 19.961], [5.262, 5.625, 28.932], [6.377, 3.875, 28.642], [7.848, 7.374, 30.034], [4.649, 7.805, 24.79], [3.958, 4.727, 19.16], [3.853, 0.375, 28.454], [0.566, 5.37, 24.224], [6.701, 5.625, 30.457], [3.894, 9.127, 30.411], [1.878, 1.379, 23.745], [3.852, 7.379, 28.455], [9.4, 7.387, 26.24], [7.85, 0.375, 30.031], [1.129, 0.374, 28.65], [10.516, 9.122, 28.935], [5.085, -0.1, 24.668], [9.223, 9.296, 23.313], [3.315, 0.182, 22.614], [5.263, 2.124, 28.933], [2.07, 4.555, 22.328], [5.877, 3.85, 24.946], [10.426, 2.092, 26.81], [1.127, 3.875, 28.654], [1.453, 5.622, 30.472], [3.896, 5.625, 30.408], [7.479, 7.674, 25.964], [6.701, 9.126, 30.46], [5.343, 0.933, 21.5], [5.376, 2.074, 16.061], [9.098, 3.881, 28.449], [3.849, 3.879, 28.452], [9.142, 5.624, 30.413], [4.838, 2.093, 26.87], [1.129, 7.369, 28.653], [5.176, 9.785, 22.656], [5.262, 9.126, 28.936], [3.338, 7.894, 19.915], [7.856, 4.823, 22.247], [6.378, 7.376, 28.643], [2.858, 8.902, 26.729], [5.875, 7.165, 17.221], [8.658, 8.55, 15.48], [2.212, 5.859, 24.026], [2.997, 4.684, 17.424], [2.36, 6.802, 25.615], [5.248, 9.13, 26.832], [7.351, 2.935, 24.84], [8.129, 3.947, 19.668], [8.539, 10.223, 15.326], [8.587, -0.272, 25.249], [8.144, 6.689, 20.188], [2.33, 7.126, 22.941], [1.818, 3.792, 19.567], [0.389, 3.622, 16.884], [7.457, 5.141, 20.64], [10.643, 5.864, 20.642], [6.105, 8.848, 17.253], [1.779, 4.21, 16.131], [1.515, 8.439, 15.513], [9.778, 7.772, 24.314], [1.0, 4.37, 20.966], [4.113, 2.796, 20.09], [1.468, 8.374, 20.203], [7.81, 3.202, 16.48], [7.059, 9.199, 23.368], [5.211, 6.684, 15.76], [1.413, 8.642, 17.161], [4.763, 6.71, 18.624], [8.967, 9.052, 18.737], [0.36, 7.431, 17.886], [1.942, 0.378, 25.623], [3.231, 0.2, 19.814], [7.467, 2.07, 23.397], [3.718, 5.0, 24.178], [10.298, 3.288, 21.38], [3.921, 7.589, 26.328], [2.968, 6.018, 20.258], [7.264, 0.161, 14.31], [8.193, 0.399, 17.025], [5.711, 5.082, 20.489], [0.615, 2.721, 24.283], [6.378, 2.756, 17.216], [9.981, 10.859, 14.745], [7.36, 6.405, 17.435], [3.439, 2.158, 24.835], [3.648, 1.338, 20.972], [8.877, 0.994, 19.837], [5.601, 4.176, 17.912], [7.968, -0.013, 18.875], [1.399, 5.567, 15.209], [0.776, 10.166, 17.469], [2.43, 3.011, 15.15], [6.703, 9.887, 19.809]]}, "run_times": ["melt and quench of 2 cells with the learned potential PET-MAD, 64 runs (198 atoms): 2,517 to 8,341 s each on 4 vCPUs (AMD EPYC, Intel Xeon).", "r²SCAN relaxation, 91 runs (198 atoms): 390 to 1,770 s each on 16 vCPUs (AMD EPYC, Intel Xeon).", "HSE06 single point (198 atoms): 1,706 s on 16 vCPUs (AMD EPYC).", "r²SCAN relaxation, 2 runs (198 atoms): 1,779 to 1,845 s each on 16 vCPUs (AMD EPYC, Intel Xeon)."]}